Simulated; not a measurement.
{"material": "AlN with Lu on 33.3% of the cation sites, as a (0001) film at 0% biaxial strain", "series": ["AlN with 16 X on cation sites, in a cell of 48 formula units, as a film at 0% strain: the element X changes", "AlN with n Lu on cation sites, in a cell of 48 formula units, as a film at 0% strain: the number n changes", "AlN with 16 Lu on cation sites, in a cell of 48 formula units, as a film: the strain changes"], "method": "Plane-wave PAW DFT in our DFT code, with static nuclei, in a neutral periodic cell of 48 formula units, Al32Lu16N48. Structures were searched with the learned potential PET-MAD, which also proposed the steps, and relaxed on r²SCAN+rVV10's forces at the k-point (¼, ¼, ¼). Values in r²SCAN, PBEsol and LDA are each relaxed again in that functional, on its own lattice, and HSE06's are single points on the r²SCAN+rVV10 structures. Energies, gaps and charges are taken on four k-points that include Γ, after a search for lower electronic states, which also tries spin in the main method, and in the others if the gap is narrow. A gap is between the last filled and the first empty level there, a defect's included. The smooth cutoff is centred at 570 eV, or 510 eV in HSE06. The film is a bulk cell with no surfaces, whose plane is held at this strain from the same composition's stress-free wurtzite phase (positive is tensile). Its height is free. The cations are in one fixed quasi-random arrangement. Coordinations are Hoppe's effective ones, with their weighted bond lengths. The dopants' and vacancies' sites aren't searched again in the reversed state, so it can differ in energy. Uniform reversal is a climbing elastic band on which the columns of atoms along c are held in step. The atoms are otherwise free. A barrier is its top over the starting state. That top wasn't tested for a second unstable direction, so a lower way may lie beside it. The polarisation is half the charge that a reversal moves along c, by Berry phases. Those phases, and the images' and the reversed state's energies, are at (¼, ¼, ¼). The steepest slope is the field along c at which the band's own path would run downhill throughout. Nothing is relaxed in a field, so it only estimates the intrinsic coercive field. Real films switch by nuclei and moving walls, at lower fields. The free path holds no atoms, and its barrier depends on the cell's size. It was searched with PET-MAD, on which its way between the saddles rests. The other methods have only the saddle that is highest in the main one.", "known_errors": ["The checks against measurements give mean differences, for r²SCAN+rVV10 unless another method is named. Our marks were set beforehand. A value's is in brackets, and changes between compositions or stresses have to be within 50% of their size, with 80% going the right way.", "The polarisation, against the remanent one of AlScN, AlBN, AlYN, AlGdN, GaScN and ZnMgO films: 7% off on 15 values (mark 10%); the changes are 37% off; 6 of 6 go the right way. This met our marks.", "The steepest slope of a uniform reversal's energy against its polarisation, in stress-free cells, against alloy films' coercive fields: 4.0 times as large on 9 values (mark 50%). This missed our marks. In clamped AlScN it's 6 times. Films switch by nuclei and moving walls.", "That slope's relative changes, against those of coercive fields: the changes are 39% off; 12 of 14 go the right way. This met our marks.", "Barriers have no measured values. Other dopants weren't checked, nor the effects of vacancies.", "VASP's r²SCAN+rVV10 differs by 1% on 6 barriers (of 228 meV per formula unit on average).", "In undoped crystals, on 24 barriers (of 409 meV per formula unit on average), the differences from the RPA are 3% for r²SCAN+rVV10, 4% for r²SCAN, 8% for PBEsol, 4% for LDA and 2% for HSE06.", "The free path is searched twice, the second time harder, and the lower sound one is kept. ", "Our DFT code warns that the Berry phases' mesh is coarse, but 2×2×4 k-points changed 7 polarisations by 0.2% at most.", "Another quasi-random arrangement of the dopants changed 12 uniform barriers by 4% on average, and 19 meV per formula unit at most."], "starting_state": {"r²SCAN+rVV10": {"a_A": 3.311, "c_A": 5.11, "c_over_a": 1.543, "mean_u": 0.3923, "least_and_most_buckling_of_a_column_A": [0.3, 0.69], "volume_per_cation_site_A3": 24.26, "by_element": {"Al": {"coordination": 3.9, "bond_A": 1.917, "bader_charge_e": 2.49}, "Lu": {"coordination": 4.0, "bond_A": 2.166, "bader_charge_e": 1.92}, "N": {"coordination": 3.6, "bond_A": 1.962, "bader_charge_e": -2.3}}, "mean_stress_in_the_plane_GPa": 0.1}, "gap_eV": {"r²SCAN+rVV10": 3.54, "HSE06": 4.29}}, "uniform_reversal": {"by the layered hexagonal structure": {"motion": "Each buckled layer flattens, and buckles the other way.", "barrier_meV_per_formula_unit": {"r²SCAN+rVV10": 317.4, "r²SCAN": 324.0, "PBEsol": 279.7, "LDA": 283.0, "HSE06": 332.1}, "polarisation_uC_per_cm2": {"r²SCAN+rVV10": 109.2, "r²SCAN": 109.4, "PBEsol": 108.0, "LDA": 109.4}, "steepest_slope_as_a_field_there_and_back_MV_per_cm": {"r²SCAN+rVV10": [27.8, 27.8], "r²SCAN": [28.1, 28.2], "PBEsol": [24.7, 24.8], "LDA": [25.5, 25.5]}, "reversed_state's_energy_meV_per_formula_unit": {"r²SCAN+rVV10": 1.9, "r²SCAN": 2.0, "PBEsol": 1.8, "LDA": 1.9}, "r²SCAN+rVV10": {"anions'_mean_travel_against_the_cations_A": 1.101, "effective_charge_of_an_anion_over_that_travel_e": -3.0, "images": {"charge_switched_uC_per_cm2": [0.0, 6.2, 16.4, 32.8, 54.9, 81.1, 109.6, 137.6, 164.0, 186.7, 202.9, 212.6, 218.4], "energy_meV_per_formula_unit": [0.0, 11.9, 49.8, 116.9, 205.2, 284.6, 316.9, 285.5, 205.9, 115.5, 49.2, 12.9, 1.9], "largest_force_left_eV_per_A": 0.05}}, "top": {"r²SCAN+rVV10": {"a_A": 3.311, "c_A": 4.694, "c_over_a": 1.418, "mean_u": 0.5005, "least_and_most_buckling_of_a_column_A": [-0.02, 0.02], "volume_per_cation_site_A3": 22.29, "by_element": {"Al": {"coordination": 3.4, "bond_A": 1.853, "bader_charge_e": 2.5}, "Lu": {"coordination": 4.3, "bond_A": 2.133, "bader_charge_e": 1.9}, "N": {"coordination": 3.2, "bond_A": 1.905, "bader_charge_e": -2.3}}, "mean_stress_in_the_plane_GPa": -23.0}, "gap_eV": {"r²SCAN+rVV10": 1.8, "HSE06": 2.56}}}}, "lowest_free_path_found": {"search": "PET-MAD relaxed 10 paths, towards 1 reversed state. The one that was kept, by its r²SCAN+rVV10 top, began as the route by the layered hexagonal structure, taken by single columns. It has 20 high summits in PET-MAD, of which r²SCAN+rVV10 refined 1.", "barrier_meV_per_formula_unit": {"r²SCAN+rVV10": 49.2, "r²SCAN": 44.8, "PBEsol": 49.7, "LDA": 53.2, "HSE06": 39.6}, "r²SCAN+rVV10": {"barrier_eV_per_cell": 2.36, "barrier_over_the_lowest_uniform_one": 0.16, "columns_at_the_top": {"under a fifth of the way": 14, "on their way": 1, "over four fifths of the way": 9}}, "top": {"r²SCAN+rVV10": {"a_A": 3.311, "c_A": 5.191, "c_over_a": 1.568, "mean_u": 0.4722, "least_and_most_buckling_of_a_column_A": [-0.72, 0.73], "volume_per_cation_site_A3": 24.65, "by_element": {"Al": {"coordination": 3.9, "bond_A": 1.906, "bader_charge_e": 2.49}, "Lu": {"coordination": 4.1, "bond_A": 2.18, "bader_charge_e": 1.94}, "N": {"coordination": 3.5, "bond_A": 1.952, "bader_charge_e": -2.31}}, "mean_stress_in_the_plane_GPa": -0.6}, "gap_eV": {"r²SCAN+rVV10": 3.26, "HSE06": 3.99}}}, "changes": {"from": "AlN with Lu on 33.3% of the cation sites, stress-free", "the barrier to uniform reversal by the layered hexagonal structure, in meV per formula unit": {"r²SCAN+rVV10": 149.8, "r²SCAN": 146.4, "PBEsol": 149.1, "LDA": 156.1, "HSE06": 160.2, "methods_agree_on_the_sign": "yes"}, "the barrier on the lowest free path found, in meV per formula unit": {"r²SCAN+rVV10": -3.0, "r²SCAN": -4.1, "PBEsol": -0.7, "LDA": -0.4, "HSE06": -3.8, "methods_agree_on_the_sign": "too close to tell"}, "the polarisation that reverses by the layered hexagonal structure, in μC/cm²": {"r²SCAN+rVV10": 0.1, "r²SCAN": 0.1, "PBEsol": 0.0, "LDA": 0.0, "methods_agree_on_the_sign": "too close to tell"}}, "r²SCAN+rVV10_structure_at_the_top_by_the_layered_hexagonal_structure": {"cell_A": [[9.934, 0.0, 0.0], [0.0, 11.471, 0.0], [0.0, 0.0, 9.389]], "fractional_positions": {"Al": "0.0004 0.0257 0.9728; 0.1582 0.2514 0.9670; 0.9961 0.1608 0.2498; 0.9918 0.0066 0.4736; 0.1556 0.2498 0.4782; 0.9892 0.1703 0.6973; 0.1518 0.4149 0.7114; 0.9964 0.6823 0.2208; 0.1591 0.9305 0.2310; 0.9878 0.5017 0.4760; 0.9898 0.6696 0.7166; 0.1578 0.9254 0.7153; 0.3301 0.1664 0.2260; 0.5035 0.4020 0.2355; 0.5075 0.2447 0.4771; 0.3362 0.4918 0.9715; 0.5049 0.7315 0.9597; 0.5074 0.9190 0.2323; 0.5129 0.7475 0.4850; 0.5114 0.9092 0.7139; 0.8371 0.2498 0.9694; 0.6685 0.1583 0.2418; 0.6743 0.9958 0.4799; 0.8275 0.2476 0.4766; 0.6758 0.1604 0.7112; 0.8366 0.4133 0.7106; 0.6653 0.4960 0.9719; 0.8381 0.9269 0.2328; 0.6756 0.4990 0.4761; 0.8296 0.7550 0.4795; 0.6798 0.6674 0.7140; 0.8409 0.9231 0.7121", "Lu": "0.1585 0.4081 0.2249; 0.9966 0.4965 0.9611; 0.1657 0.7634 0.9711; 0.1551 0.7550 0.4711; 0.3400 0.9961 0.9767; 0.5054 0.2509 0.9835; 0.3430 0.0031 0.4718; 0.3241 0.1693 0.7244; 0.5137 0.4156 0.7210; 0.3363 0.6652 0.2210; 0.3348 0.4865 0.4736; 0.3316 0.6679 0.7225; 0.6688 0.9989 0.9698; 0.8321 0.4081 0.2288; 0.8256 0.7624 0.9647; 0.6725 0.6663 0.2293", "N": "0.9960 0.0051 0.2367; 0.1617 0.2258 0.2386; 0.9921 0.1677 0.4772; 0.1385 0.4107 0.4675; 0.9998 0.0100 0.7104; 0.1388 0.2586 0.7083; 0.9979 0.1823 0.9708; 0.1814 0.4077 0.9721; 0.9945 0.5269 0.2213; 0.1532 0.7671 0.2232; 0.9761 0.6594 0.4900; 0.1516 0.9351 0.4648; 0.9955 0.5014 0.7189; 0.1457 0.7647 0.7188; 0.9963 0.6712 0.9497; 0.1481 0.9414 0.9821; 0.3413 0.0014 0.2275; 0.5014 0.2390 0.2316; 0.3322 0.1897 0.4786; 0.5261 0.4028 0.4806; 0.3360 0.9800 0.7214; 0.5189 0.2349 0.7264; 0.3143 0.1754 0.9723; 0.5022 0.4296 0.9716; 0.3478 0.4806 0.2305; 0.5031 0.7660 0.2329; 0.3479 0.6721 0.4743; 0.5241 0.9067 0.4864; 0.3155 0.4844 0.7152; 0.5224 0.7478 0.7122; 0.3436 0.6523 0.9700; 0.5050 0.8849 0.9607; 0.6685 0.9975 0.2324; 0.8318 0.2275 0.2441; 0.6656 0.1581 0.4732; 0.8338 0.4121 0.4734; 0.6734 0.9989 0.7177; 0.8286 0.2507 0.7021; 0.6878 0.1726 0.9796; 0.8136 0.4052 0.9668; 0.6510 0.4867 0.2366; 0.8476 0.7702 0.2283; 0.6737 0.6641 0.4726; 0.8364 0.9182 0.4807; 0.6933 0.5108 0.7106; 0.8316 0.7599 0.7172; 0.6583 0.6508 0.9703; 0.8570 0.9380 0.9653"}}, "run_times": ["one route's r²SCAN+rVV10 relaxations and elastic bands in our DFT code, with starts and steps from PET-MAD (96 atoms): 1,159 s on 8 vCPUs (Intel Xeon).", "a search for paths with PET-MAD, and its r²SCAN+rVV10 saddles in our DFT code, 2 runs (96 atoms): 3,362 to 4,681 s each on 16 vCPUs (AMD EPYC, Intel Xeon).", "r²SCAN+rVV10 single points in our DFT code, with a search for lower electronic states and Bader charges (96 atoms): 1,120 s on 8 vCPUs (Intel Xeon).", "the phases, bands and saddle relaxed again in r²SCAN, in our DFT code, with steps from PET-MAD (96 atoms): 1,446 s on 8 vCPUs (Intel Xeon).", "r²SCAN single points in our DFT code, with a search for lower electronic states (96 atoms): 182 s on 8 vCPUs (Intel Xeon).", "the phases, bands and saddle relaxed again in PBEsol, in our DFT code, with steps from PET-MAD (96 atoms): 798 s on 8 vCPUs (Intel Xeon).", "PBEsol single points in our DFT code, with a search for lower electronic states (96 atoms): 281 s on 8 vCPUs (Intel Xeon).", "the phases, bands and saddle relaxed again in LDA, in our DFT code, with steps from PET-MAD (96 atoms): 537 s on 8 vCPUs (AMD EPYC).", "LDA single points in our DFT code, with a search for lower electronic states (96 atoms): 103 s on 8 vCPUs (Intel Xeon).", "HSE06 single points in our DFT code, with a search for lower electronic states (96 atoms): 34 s on one H100.", "r²SCAN+rVV10 single points in our DFT code, with a search for lower electronic states and Berry phases (96 atoms): 257 s on 8 vCPUs (Intel Xeon).", "r²SCAN single points in our DFT code, with a search for lower electronic states and Berry phases (96 atoms): 252 s on 8 vCPUs (AMD EPYC).", "PBEsol single points in our DFT code, with a search for lower electronic states and Berry phases (96 atoms): 121 s on 8 vCPUs (AMD EPYC).", "LDA single points in our DFT code, with a search for lower electronic states and Berry phases (96 atoms): 426 s on 8 vCPUs (Intel Xeon)."]}